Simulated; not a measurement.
{"formula": "Ba12P6N", "space_group": "R-3", "property": "band gap", "method": {"name": "HSE06, without phonons or spin–orbit coupling", "program": "dft", "known_error": "In our tests HSE06 left no gap in two magnets that are measured to have one of about 1 eV or more."}, "notes": ["The calculation keeps the crystal's symmetry, so it could miss a gap that needs orbitals or charges to order, or atoms to pair."], "caution": "The crystal's structure or ground state is in some doubt; see the notes after the results.", "values": {"band_gap_eV": 0.0}, "structure": {"cell": {"a": 13.687, "c": 13.222}, "sites": [["Ba", "18f", 0.0366, 0.2186, 0.4048], ["Ba", "18f", 0.0478, 0.1973, 0.8928], ["P", "18f", 0.054, 0.2695, 0.6567], ["N", "3a", 0, 0, 0]], "relaxed_in": "r²SCAN+rVV10", "starting_structure": "a calculated one from the Alexandria database"}, "ground_state": {"method": "r²SCAN+rVV10", "program": "dft", "energy_above_hull_meV_per_atom": 69, "band_gap_eV": 0.0, "magnetic_order": "ferromagnetic", "kind_of_order_is_decided_in_this_method": false}, "notes_on_the_results": {"notes": ["It isn't counted as a half-metal in HSE06: the minority spin has a gap of 1.60 eV, but the Fermi level lies at or beyond its upper edge.", "The remaining notes are on the crystal's structure and ground state.", "The magnetic order is undecided, since the lowest states are too close to rank with confidence. DFT often gives a metal weak moments that the real one lacks, so this one's may not be real."]}, "run_times": {"this_property": ["HSE06 single point with band energies (19 atoms, 3×3×3 k-mesh, bands at 8 k-points, spin-polarised): 2.4 min on 32 vCPUs (Intel Xeon)."]}}